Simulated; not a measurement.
{"formula": "Na2BaCd2Sn2", "space_group": "R-3m", "property": "electric field gradients and quadrupole couplings", "method": {"name": "r²SCAN", "program": "dft", "known_error": "In our tests on 74 crystals, 83 quadrupole couplings of various elements lay typically 10% from the measured ones, and within 25% four times in five, though small ones can be far off."}, "notes": ["The gradients are for atoms at rest. Vzz is the tensor's principal value of largest size. A coupling is the size of eQVzz/h, for the isotope's tabulated quadrupole moment Q (Stone, IAEA, INDC(NDS)-0833, 2021).", "Spin–orbit coupling is left out, which can move the gradients at and beside Sn. In our tests it moved some heavy elements' by next to nothing, and Bi's in Bi₂Se₃ by over half."], "caution": "Some of these results are doubtful; see the notes after them.", "structure": {"cell": {"a": 4.963, "c": 29.575}, "sites": [["Na", "6c", 0, 0, 0.1387], ["Ba", "3a", 0, 0, 0], ["Cd", "6c", 0, 0, 0.4188], ["Sn", "6c", 0, 0, 0.2534]], "relaxed_in": "r²SCAN", "starting_structure": "a calculated one from the Alexandria database"}, "values": {"sites": {"Na": {"Vzz_1e21_V_per_m2": -0.24, "asymmetry": 0.0, "Vzz_axis": "along c (towards a neighbouring Sn)", "isotope": "23Na", "quadrupole_coupling_size_MHz": 0.612, "highest_NQR_line_MHz": 0.306}, "Ba": {"Vzz_1e21_V_per_m2": 0.68, "asymmetry": 0.0, "isotope": "137Ba", "quadrupole_coupling_size_MHz": 3.87, "highest_NQR_line_MHz": 1.93}, "Cd": {"Vzz_1e21_V_per_m2": 18.1, "asymmetry": 0.0}, "Sn": {"Vzz_1e21_V_per_m2": -6.26, "asymmetry": 0.0}}}, "ground_state": {"method": "r²SCAN", "program": "dft", "energy_above_hull_meV_per_atom": 0, "magnetic_order": "none"}, "notes_on_the_results": {"notes": ["At Ba, Cd and Sn, a coarser mesh of k-points may change the gradient by up to a quarter, or by 0.04 × 10²¹ V/m² where it is small."]}, "run_times": {"this_property": ["r²SCAN single point with electric field gradients, 2 runs (7 atoms): 8 s (1,323 k-points) and 22 s (2,646 k-points) on 16 vCPUs (Intel Xeon)."]}}